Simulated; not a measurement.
{"formula": "K2TlUTe4", "space_group": "P2/m", "property": "magnetic ground state among collinear orders", "method": {"name": "r²SCAN+rVV10", "program": "dft", "known_error": "On compounds of Ce, Yb and the actinides in our tests, it told rightly whether a magnet has a net moment or is an antiferromagnet in 29 of 41, and gave moments to 30 of 43 that have no magnetic order. Its competing phases and elements may have used any of our builds. Put on one zero, their energies agreed within 0.13 meV per atom in nine of ten, but about one magnetic run in fifty ended in another state."}, "notes": ["The moments are spins alone, and a site's is that within a sphere whose radius is about 0.4 of its atom's shortest bond.", "A label such as Te1 counts that element's sites, in the structure's order.", "The values with spin–orbit coupling rest on a further run, with no atom moved and the spins started along c. All the others leave it out. A small change in an actinide's spin doesn't show that the coupling matters little.", "A partly filled 5f shell has several states in r²SCAN, and a calculation can end in one that is up to 0.1 eV per atom above the lowest, with another gap and another ranking of the magnetic orders. In our tests, r²SCAN's volumes for metals with moments on uranium ran from 4% too small to 7% too large.", "The moments on uranium are the spins alone, without the orbital moment, which opposes the spin and is usually as large or larger. The real moments on uranium, and their order, may be quite different, and in many such metals they vanish.", "DFT can miss strong correlation in the 5f bands of uranium, so the real states at the Fermi level may be quite different.", "r²SCAN+rVV10 can give a metal moments that are too large, or that the real one lacks, and can choose the wrong order."], "caution": "Some of these results are doubtful; see the notes after them.", "structure": {"cell": {"a": 8.387, "b": 4.538, "c": 8.122, "beta": 107.7}, "sites": [["K", "1a", 0, 0, 0], ["K", "1f", 0, 0.5, 0.5], ["Tl", "1e", 0.5, 0.5, 0], ["U", "1g", 0.5, 0, 0.5], ["Te", "2m", 0.2882, 0, 0.7377], ["Te", "2n", 0.2887, 0.5, 0.2805]], "relaxed_in": "r²SCAN+rVV10", "starting_structure": "a calculated one from the Alexandria database"}, "values": {"magnetic_order": "antiferromagnetic", "kind_of_order_is_decided_in_this_method": false, "net_moment_μB_per_formula_unit": 0.0, "site_moments_μB": {"U": [2.05, -2.05], "Te1": [0.07, -0.07], "Te2": [0.09, -0.09]}, "with_spin_orbit": {"sizes_of_spin_moments_μB": {"U": 1.87}}, "without_it_on_the_same_k_points": {"sizes_of_spin_moments_μB": {"U": 2.06}}, "list_of_orders": [{"order": "the ground state's order (spins opposed in none of the U–U pairs at 4.55 Å, none at 8.11 Å and all at 8.39 Å)", "energy_meV_per_magnetic_atom": -0.7}, {"order": "parallel spins", "energy_meV_per_magnetic_atom": 0}, {"order": "spins opposed in half of the U–U pairs at 4.55 Å, none at 8.11 Å and all at 8.39 Å", "energy_meV_per_magnetic_atom": 16.4}, {"order": "spins opposed in all of the U–U pairs at 4.55 Å, all at 8.11 Å and none at 8.39 Å", "energy_meV_per_magnetic_atom": 21}]}, "ground_state": {"method": "r²SCAN+rVV10", "program": "dft", "energy_above_hull_meV_per_atom": 49}, "notes_on_the_results": {"notes": ["By their coarse meshes of k-points, the list's energies can be several meV off.", "The magnetic order is undecided, since the lowest states are too close to rank with confidence. One of them has a net moment of 1.8 μB per formula unit, and the values are for another. Spins are parallel out to 8.12 Å, and opposed in all of the U–U pairs at 8.39 Å and in none at 9.08 Å. The spins form alternating (100) layers, 8.0 Å apart.", "This is the lowest state found from ten collinear starts. The list's distances and energies, per U, are from rougher runs with fewer k-points, on the structure relaxed from parallel spins. With the two compared states relaxed and with the full k-points, this state lies 1.2 meV per U below parallel spins. The list leaves out further states, from +21 up."]}}